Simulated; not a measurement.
{"formula": "Bi2(O2)F6", "space_group": "P2_1/c", "property": "effective masses", "method": {"name": "r²SCAN without spin–orbit coupling or phonons, as the bare bands' conductivity masses, averaged over each edge's carriers at 300 K", "program": "The DFT code and BoltzTraP2 26.3.1"}, "notes": ["A carrier's mass is the harmonic mean over directions.", "The distance to the next band is the least at one k-point, among the states within 0.1 eV of the edge.", "Spin–orbit coupling on its heavy atoms can change the masses markedly.", "The moments are held in their order, which a real crystal may have lost at 300 K. Another order, even of nearly the same energy, can halve or double a heavy mass.", "Values are capped at 50 mₑ. A heavier mass is only rough, and the interpolation's noise can make it far too light.", "The remaining notes are on the crystal's structure and ground state.", "Where the moments lie on non-metals, the gap in r²SCAN can be far narrower than a hybrid functional's.", "r²SCAN can choose the wrong magnetic order, or give one to a crystal that really has none."], "caution": "Some of these results are doubtful; see the notes after them.", "structure": {"cell": {"a": 4.386, "b": 11.662, "c": 5.943, "beta": 94.75}, "sites": [["Bi", "4e", 0.2169, 0.1522, 0.4602], ["O", "4e", 0.1089, 0.5097, 0.5656], ["F", "4e", 0.051, 0.723, 0.3759], ["F", "4e", 0.2484, 0.5647, 0.0505], ["F", "4e", 0.4099, 0.1815, 0.8174]], "relaxed_in": "r²SCAN", "starting_structure": "a calculated one from the Alexandria database"}, "values": {"electron_mass_mₑ": "over 50", "electron_masses_by_direction_mₑ": {"at 9° from [101]": 39, "along b": "over 50", "at 24° from a": "over 50"}, "electron_density_of_states_mass_mₑ": 17, "effective_density_of_conduction_states_at_300_K_per_cm3": 1.7e+21, "distance_to_the_next_conduction_band_of_its_spin_eV": 0.0, "hole_mass_mₑ": 4.2, "hole_masses_by_direction_mₑ": {"at 14° from the normal to the ab plane": 3.2, "at 14° from a": 3.6, "along b": 7.7}, "hole_density_of_states_mass_mₑ": 3.2, "effective_density_of_valence_states_at_300_K_per_cm3": 1.4e+20, "distance_to_the_next_valence_band_of_its_spin_eV": 0.0}, "ground_state": {"method": "r²SCAN", "program": "dft", "energy_above_hull_meV_per_atom": 95, "magnetic_order": "antiferromagnetic", "kind_of_order_is_decided_in_this_method": false}, "notes_on_the_results": {"notes": ["Electrons: 39.1 mₑ at 9° from [101], 55 along b and 110 at 24° from a, with a harmonic mean of 57. Their density-of-states mass, with all bands and valleys, is 16.5 mₑ. At the edge's own wavevector, the next band of its spin lies 0.05 eV higher. Among the states within 0.1 eV of the edge, that vertical distance falls to zero.", "The magnetic cell is twice as large as the crystal's primitive cell. That folds the bands, so the next band can be the same one, brought from another wavevector.", "The remaining notes are on the crystal's structure and ground state.", "The magnetic order is undecided, since the lowest states are too close to rank with confidence.", "The gap depends on the order: in r²SCAN and on the same k-points, another state, with a net moment of 1.0 μB per formula unit, has a gap that is 0.12 eV narrower."], "on_the_method": {"known_error": "We have no test on magnets or on bands as narrow as its electrons' and holes', whose masses depend strongly on the functional, and whose real carriers often hop as small polarons."}}, "run_times": {"this_property": ["r²SCAN single point with band energies, 7 runs (40 atoms, 72 k-points, spin-polarised): from 34 s (bands at 30 k-points) to 4.4 min (bands at 160 k-points) on 16 vCPUs, summing to 14 min.", "BoltzTraP2, band interpolation and Boltzmann transport (40 atoms, 20 bands, 135 irreducible k-points): 4 s on 4 vCPUs (AMD EPYC).", "Together these used 3.8 vCPU-hours."]}}